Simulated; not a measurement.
{"formula": "Hf2ZrAl2", "space_group": "P4/mbm", "property": "relaxed structure and formation energy", "method": {"name": "r²SCAN", "program": "dft", "known_error": "On alloys and other crystals with few anions or none in our tests, it missed measured formation enthalpies by 0.05 eV per atom and volumes by 1.5% on average. Its competing phases and elements may have used any of our builds. Put on one zero, their energies agreed within 0.13 meV per atom in nine of ten, but about one magnetic run in fifty ended in another state."}, "notes": ["A learned potential took the relaxation's first steps, and DFT finished it. No distortion of lower symmetry was looked for, except any that an order of spins or orbitals brings, so the crystal may be unstable against one.", "The values with spin–orbit coupling rest on a further run, with no atom moved. All the others leave it out.", "The hull is built from a list of measured and predicted phases of these elements, in the same method. Most of those were relaxed by a learned potential and then loosely by DFT, which in a few left the potential's cell as it was.", "In our tests the cohesive energies of 22 transition metals missed by 0.4 eV per atom on average, and a compound carries its elements' errors in proportion.", "The states at the Fermi level are averaged over about 0.1 eV.", "The formation energy is relative to hcp Hf, ω-Zr (lower in r²SCAN than its usual form) and fcc Al.", "Our list of phases has no other structure of this formula, so none was compared."], "values": {"formation_energy_eV_per_atom": -0.38, "energy_above_hull_meV_per_atom": 67, "cohesive_energy_eV_per_atom": 5.5, "band_gap_eV": 0.0, "states_at_fermi_level_per_eV_per_atom": 0.92, "unenhanced_sommerfeld_coefficient_mJ_per_K2_per_mol_of_atoms": 2.17, "density_g_per_cm3": 8.38, "volume_Å3_per_atom": 19.89, "magnetic_order": "none", "formation_energy_with_spin_orbit_eV_per_atom": -0.382, "band_gap_with_spin_orbit_eV": 0.0, "states_at_fermi_level_with_spin_orbit_per_eV_per_atom": 0.93, "dimensions_of_bonding": 3, "is_polar": false, "nearest_neighbours_Å": {"Al–Al": 2.59, "Hf–Al": 2.78, "Zr–Al": 3.05}, "neighbours": {"Hf": "6 Al (2 at 2.78 and 4 at 2.87 Å), 4 Zr at 3.29 Å and 2 Hf at 3.40 Å", "Zr": "4 Al at 3.05 Å, 8 Hf at 3.29 Å and 2 Zr at 3.40 Å", "Al": "1 Al at 2.59 Å, 6 Hf (2 at 2.78 and 4 at 2.87 Å) and 2 Zr at 3.05 Å"}, "lowest_mixture_of_other_formulas": [{"formula": "Hf2Zr2Al3", "space_group": "P6/mmm", "share_of_atoms": 0.7, "formation_energy_eV_per_atom": -0.49, "structure_is_from": "OQMD"}, {"formula": "Hf4Al3", "space_group": "P6/mmm", "share_of_atoms": 0.233, "formation_energy_eV_per_atom": -0.446, "structure_is_from": "the Materials Project"}, {"formula": "Hf", "share_of_atoms": 0.067}], "energy_above_that_mixture_meV_per_atom": 67}, "structure": {"cell": {"a": 7.652, "c": 3.397}, "sites": [["Hf", "4g", 0.1773, 0.6773, 0], ["Zr", "2b", 0, 0, 0.5], ["Al", "4h", 0.3801, 0.8801, 0.5]], "relaxed_in": "r²SCAN", "before_relaxation": {"source": "a calculated one from the Alexandria database", "space_group": "P4/mbm", "cell": {"a": 7.687, "c": 3.393}, "sites": [["Hf", "4g", 0.1778, 0.6778, 0], ["Zr", "2b", 0, 0, 0.5], ["Al", "4h", 0.3802, 0.8802, 0.5]]}}, "notes_on_the_results": {"notes": ["No lower state came from starting with parallel or opposed spins. The first, coarse run had moments, which died in the relaxation."]}, "run_times": {"relaxation_and_ground_state": ["The learned potential PET-MAD, first guess at the structure, which DFT may not use (10 atoms): 12 s on 4 vCPUs (AMD EPYC).", "r²SCAN single point, 8 runs (10 atoms): from 7 s (192 k-points, light settings) to 19 s (192 k-points, spin-polarised, light settings) on 4 vCPUs (AMD EPYC), summing to 1.8 min.", "r²SCAN single point, 7 runs (spin-polarised, light settings): from 11 s (10 atoms, 192 k-points) to 20 s (20 atoms, 96 k-points) on 16 vCPUs (AMD EPYC), summing to 1.8 min.", "r²SCAN relaxation, 2 runs (10 atoms, 192 k-points, spin-polarised, 5 steps): 18 to 22 s each on 16 vCPUs (AMD EPYC).", "r²SCAN single point with band energies (10 atoms, 216 k-points, bands at 138 k-points): 8 s on 16 vCPUs (AMD EPYC).", "r²SCAN single point with density of states (10 atoms, 108 k-points, 864-point k-mesh for the density of states): 20 s on 4 vCPUs (AMD EPYC).", "r²SCAN+SOC single point with density of states (10 atoms, 108 k-points, 864-point k-mesh for the density of states): 20 s on 16 vCPUs (AMD EPYC).", "Together these used 56 vCPU-minutes."]}}